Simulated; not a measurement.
{"formula": "Cr2VS4", "space_group": "Cm", "property": "Bader charges", "method": {"name": "r²SCAN, with Bader's analysis of the density", "program": "our DFT code", "known_error": "In our tests on over 100 crystals, our DFT code's and VASP's mean charges of an element differed by 0.01 e in the median, and by about 0.3 e at most, in perchlorates, where our DFT code's match a calculation with all the electrons."}, "notes": ["Sites are numbered by element in the order of the structure's list, and are given only where an element's atoms differ by 0.05 e or more.", "A Bader charge is not an oxidation state: in a salt it's usually smaller, and in an alloy it also counts how the atoms share the space.", "Our own script averages the atoms' charges, and gives any maximum of the density on a bond between two like atoms of a non-metal or metalloid to those atoms.", "The remaining notes are on the crystal's structure and ground state.", "r²SCAN can choose the wrong magnetic order, or give one to a crystal that really has none."], "caution": "The crystal's structure or ground state is in some doubt; see the notes after the results.", "values": {"mean_charges_e": {"Cr": 1.36, "V": 1.38, "S": -1.03}, "charges_of_unlike_sites_e": {"S1": -1.0, "S2": -0.98, "S3": -1.05, "S4": -1.07}, "mean_basin_volumes_Å3": {"Cr": 9.6, "V": 10.0, "S": 21.7}}, "structure": {"cell": {"a": 12.637, "b": 3.417, "c": 6.069, "beta": 117.85}, "sites": [["Cr", "2a", 0, 0, 0], ["Cr", "2a", 0.2648, 0, 0.2825], ["V", "2a", 0.5204, 0, 0.5614], ["S", "2a", 0.1377, 0, 0.8425], ["S", "2a", 0.3807, 0, 0.7339], ["S", "2a", 0.6302, 0, 0.3092], ["S", "2a", 0.8897, 0, 0.2449]], "relaxed_in": "r²SCAN", "starting_structure": "a calculated one from the Materials Project"}, "ground_state": {"method": "r²SCAN", "program": "our DFT code", "energy_above_hull_meV_per_atom": 45, "magnetic_order": "antiferromagnetic"}, "notes_on_the_results": {"notes": ["The remaining notes are on the crystal's structure and ground state.", "The crystal lies 45 meV per atom above another structure of this formula, one from the Materials Project in space group C2/m.", "In its magnetic order, a distortion strains the crystal by up to 0.4% and shifts atoms by up to 0.07 Å, which is averaged out in the structure that is given.", "Without a U, the gap in r²SCAN of a compound with moments on an open d shell can be several times too narrow."]}, "run_times": {"this_property": ["Our DFT code, r²SCAN single point with Bader charges (14 atoms, 200 k-points, spin-polarised): 46 s on 16 vCPUs (AMD EPYC)."]}}